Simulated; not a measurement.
{"formula": "CrTaNbO6", "space_group": "P4_2nm", "property": "Bader charges", "method": {"name": "r²SCAN+U (U = 1 eV on Cr), with Bader's analysis of the density", "program": "our DFT code", "known_error": "In our tests on over 100 crystals, our DFT code's and VASP's mean charges of an element differed by 0.01 e in the median, and by about 0.3 e at most, in perchlorates, where our DFT code's match a calculation with all the electrons."}, "notes": ["A Bader charge is not an oxidation state: in a salt it's usually smaller, and in an alloy it also counts how the atoms share the space.", "Our own script averages the atoms' charges, and gives any maximum of the density on a bond between two like atoms of a non-metal or metalloid to those atoms.", "The values leave out spin–orbit coupling.", "The remaining notes are on the crystal's structure and ground state.", "r²SCAN+U can choose the wrong magnetic order, or give one to a crystal that really has none."], "caution": "The crystal's structure or ground state is in some doubt; see the notes after the results.", "structure": {"cell": {"a": 4.692, "c": 9.154}, "sites": [["Cr", "2a", 0, 0, 0], ["Ta", "2a", 0, 0, 0.3391], ["Nb", "2a", 0, 0, 0.6646], ["O", "4c", 0.2031, 0.2031, 0.4954], ["O", "4c", 0.1969, 0.1969, 0.1686], ["O", "4c", 0.1995, 0.1995, 0.8368]], "relaxed_in": "r²SCAN+U (U = 1 eV on Cr)", "starting_structure": "a calculated one from the Alexandria database"}, "values": {"mean_charges_e": {"Cr": 1.9, "Ta": 2.99, "Nb": 2.63, "O": -1.25}, "mean_basin_volumes_Å3": {"Cr": 7.8, "Ta": 9.2, "Nb": 10.0, "O": 12.3}}, "ground_state": {"method": "r²SCAN+U", "program": "our DFT code", "energy_above_hull_meV_per_atom": 16, "magnetic_order": "antiferromagnetic", "kind_of_order_is_decided_in_this_method": false}, "notes_on_the_results": {"notes": ["The remaining notes are on the crystal's structure and ground state.", "The ground state's band edges weren't searched for again with spin–orbit coupling, so its gap with that may be too wide.", "The crystal has moments on Nb, which has no U, and in our tests on such compounds so narrow a gap in r²SCAN+U was typically a seventh of HSE06's."]}, "run_times": {"this_property": ["Our DFT code, r²SCAN+U single point with Bader charges (36 atoms, 98 k-points, spin-polarised): 2.0 min on 16 vCPUs (AMD EPYC)."]}}